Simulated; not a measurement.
{"formula": "NbS3", "space_group": "P2_1/m", "property": "Bader charges", "method": {"name": "r²SCAN+rVV10, with Bader's analysis of the density", "program": "our DFT code", "known_error": "In our tests on over 100 crystals, our DFT code's and VASP's mean charges of an element differed by 0.01 e in the median, and by about 0.3 e at most, in perchlorates, where our DFT code's match a calculation with all the electrons."}, "notes": ["Sites are numbered by element in the order of the structure's list, and are given only where an element's atoms differ by 0.05 e or more.", "A Bader charge is not an oxidation state: in a salt it's usually smaller, and in an alloy it also counts how the atoms share the space.", "Our own script averages the atoms' charges, and gives any maximum of the density on a bond between two like atoms of a non-metal or metalloid to those atoms.", "Electrons between the atoms, as in an electride, count as an atom's unless the density has a maximum there.", "The remaining notes are on the crystal's structure and ground state.", "A crystal with this formula and space group has been made, but this one began from another, predicted structure, and needn't have the same arrangement of atoms."], "structure": {"cell": {"a": 4.901, "b": 3.35, "c": 8.937, "beta": 97.89}, "sites": [["Nb", "2e", 0.2085, 0.25, 0.3354], ["S", "2e", 0.0709, 0.25, 0.8287], ["S", "2e", 0.5957, 0.25, 0.8299], ["S", "2e", 0.7378, 0.25, 0.451]], "relaxed_in": "r²SCAN+rVV10", "starting_structure": "a calculated one from the Alexandria database"}, "values": {"mean_charges_e": {"Nb": 1.9, "S": -0.63}, "charges_of_unlike_sites_e": {"S1": -0.49, "S2": -0.5, "S3": -0.91}, "mean_basin_volumes_Å3": {"Nb": 11.6, "S": 20.4}}, "ground_state": {"method": "r²SCAN+rVV10", "program": "our DFT code", "energy_above_hull_meV_per_atom": 49, "magnetic_order": "none"}, "notes_on_the_results": {"notes": ["The remaining notes are on the crystal's structure and ground state.", "The crystal lies 49 meV per atom above another structure of this formula, one from the Materials Project in space group P2_1/m too but with its atoms arranged differently."]}, "run_times": {"this_property": ["Our DFT code, r²SCAN+rVV10 single point with Bader charges (8 atoms, 648 k-points): 8 s on 16 vCPUs (AMD EPYC)."]}}